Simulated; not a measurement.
{"material": "Ta₂Si on GaN(0001)", "family": "contacts to nitride semiconductors", "design": {"semiconductor": "GaN", "face": "(0001)", "contact": "Ta2Si"}, "name": "Ta₂Si on GaN(0001)", "semiconductor": "GaN", "semiconductor_face": "(0001)", "contact": "Ta2Si", "contact_structure": "CuAl₂ type", "contact_space_group": "I4/mcm", "spin": "none, so any magnetic order is left out", "terminating_element": null, "segregated_element": null, "method": "Periodic cells of alternating semiconductor and contact, each with two interfaces and its own orientation of the contact, which takes the strain. The learned potential PET-MAD chose each cell's endings and arrangement. Our DFT code then relaxed all but the semiconductor's middle in r²SCAN (PAW, 480 eV). A barrier joins r²SCAN's Fermi level to the bulk's HSE06 band edges through the electrostatic potential in that middle, with spin–orbit coupling in the valence edge. It is the named face's, and the interface energy is the mean of that face's and the opposite one's. The interface energy is against the bulk semiconductor and the strained contact, whose strain energy is the learned potential's, at the chemical potentials given, which are in the middle of any range that is left free, and against the pure element for any added atoms. That with no reservoir has each cell at the potentials that favour it least, of those that the two crystals allow. A relaxation has settled once its forces are under 0.12 eV/Å and the next step promises under 0.03 eV, or once they are under 0.35 eV/Å and two steps have gained under 0.03 eV.", "check_against_measurements": {"summary": "This method failed its comparison with measurements on such contacts. Against published electron barriers of 13 contacts on GaN and AlN, it was 1.16 eV off (root mean square), though studies of n-type and p-type layers differ by more than that among themselves. Within one study, the difference between two contacts was 1.00 eV off, which is worse than the 0.42 eV of predicting none. AlGaN₂, BN, most compounds and interface energies are unchecked. That comparison came before the search was made to favour stoichiometric faces, and a rerun of most of its cases was still worse than predicting none. The calculated gaps of GaN and AlN are 3.15 and 5.61 eV, against a measured 3.43 (Liu et al., MRS Proceedings) and 6.02 (Physical Review B 82, 075208, 2010). So these values are this method's, and aren't known to be a real contact's.", "properties": {}}, "notes": ["with one cell, the barrier is that of the arrangement found, and another search could give a different one", "on this polar face the barrier is rough, as the potential's slope in the semiconductor's middle is followed in a straight line to the face", "every interface is clean and at 0 K; the search lets the outer 3 to 4 Å of each crystal mix, which for a reactive metal can take up most or all of the contact, as that may be only 11 Å thick", "the search is short and can miss the lowest arrangement, and the barriers have no image lowering or band bending", "the k-mesh is shifted to leave out the zone's centre, so states at a band's very edge aren't sampled; a negative barrier means that the Fermi level lies in the band, and its size is rough", "VASP supplied the band edges' small steps from the k-mesh to the true extrema, and the spin–orbit shift", "in choosing the cells, any more or less N than a stoichiometric face has was priced at whichever end of the semiconductor's range of chemical potentials favours it least", "the search could add or remove outer atoms, so the element that meets the contact needn't be the one that usually ends this face"], "caution": "Some of these results are doubtful; see the notes after them.", "electron_barrier_eV": 0.37, "hole_barrier_eV": 2.79, "hse06_band_gap_eV": 3.15, "interface_energy_J_per_m2": 1.6, "interface_energy_with_no_reservoir_J_per_m2": 2.53, "values_are": "means over the cells", "cells_without_a_result": 0, "barrier_standard_error_eV": 0.27, "barrier_standard_error_is": "from the 0.27 eV by which such a contact's cells usually scatter", "chemical_potentials_against_the_elements_eV": {"Ga": -0.65, "N": -0.65, "Ta": -0.46, "Si": -0.92}, "cells": [{"contact_face": "(110)", "contact_strains_percent": [-3.2, -3.6], "area_angstrom2": 61.6, "formula": "Ga56N62Si19Ta45", "electron_barrier_eV": 0.37, "hole_barrier_eV": 2.79, "interface_energy_J_per_m2": 1.6, "rough_electron_barrier_at_the_opposite_face_eV": 0.16, "k_mesh": [4, 4, 1], "largest_force_eV_per_angstrom": 0.15, "relaxation_settled": true, "thickest_mixed_layer_angstrom": 0.0, "contact_atoms": 64, "contact_atoms_over_3.6_angstrom_from_the_semiconductors": 48, "structure_from_the_learned_potential": {"lattice_angstrom": [[-1.594, 8.284, 0.0], [-6.377, -5.523, 0.0], [-1.686, 1.803, 37.946]], "species": ["Ta", "Ta", "Ta", "Si", "Si", "Si", "Si", "Si", "Si", "Ta", "Ta", "Ta", "Ta", "Ta", "Ta", "Ta", "Ta", "Ta", "Si", "N", "N", "N", "N", "N", "N", "N", "Ga", "Ga", "Ga", "Ga", "Ga", "Ga", "Ga", "N", "N", "N", "N", "N", "N", "N", "Ga", "Ga", "Ga", "Ga", "Ga", "Ga", "Ga", "N", "N", "N", "N", "N", "N", "N", "Ga", "Ga", "Ga", "Ga", "Ga", "Ga", "Ga", "N", "N", "N", "N", "N", "N", "N", "Ga", "Ga", "Ga", "Ga", "Ga", "Ga", "Ga", "N", "N", "N", "N", "N", "N", "N", "Ga", "Ga", "Ga", "Ga", "Ga", "Ga", "Ga", "N", "N", "N", "N", "N", "N", "N", "Ga", "Ga", "Ga", "Ga", "Ga", "Ga", "Ga", "N", "N", "N", "N", "N", "N", "N", "Ga", "Ga", "Ga", "Ga", "Ga", "Ga", "Ga", "Ga", "N", "N", "N", "Ga", "N", "Ga", "N", "N", "Ga", "Ga", "N", "Ga", "Ga", "Ta", "N", "N", "N", "N", "N", "N", "Ta", "Ta", "Ta", "Ta", "Ta", "Ta", "Ta", "Ta", "Ta", "Ta", "Ta", "Si", "Si", "Si", "Si", "Si", "Si", "Ta", "Ta", "Ta", "Ta", "Ta", "Ta", "Ta", "Ta", "Ta", "Ta", "Ta", "Ta", "Si", "Si", "Si", "Si", "Si", "Si", "Ta", "Ta", "Ta", "Ta", "Ta", "Ta", "Ta", "Ta", "Ta"], "cartesian_positions_angstrom": [[-6.398, 2.732, -15.952], [-1.576, 3.654, -15.951], [-3.239, -0.938, -15.945], [-3.97, 3.172, -15.101], [-4.016, -3.293, -15.1], [-0.856, -0.464, -15.101], [-2.41, 1.359, -15.075], [-7.181, 0.479, -15.08], [-5.593, -1.399, -15.054], [-3.213, 5.489, -14.495], [-6.396, -3.712, -14.186], [-4.794, 0.918, -14.15], [-2.303, 2.862, -12.848], [-2.508, -0.074, -12.796], [-7.661, 2.11, -12.8], [-4.361, -2.198, -12.789], [-5.13, 3.352, -12.772], [-6.756, -0.598, -12.739], [-3.126, 5.58, -12.115], [-1.652, 2.786, -10.824], [-4.724, -2.712, -10.784], [-7.942, 2.705, -10.791], [-3.117, -0.003, -10.771], [-4.815, 2.814, -10.759], [-6.409, -0.069, -10.726], [-3.184, 5.521, -10.394], [-6.374, -3.677, -10.26], [-3.226, 1.846, -10.098], [-6.356, 1.793, -10.073], [-4.746, -0.881, -10.068], [-4.836, 4.602, -9.944], [-1.552, -0.863, -9.947], [-1.571, 4.536, -9.931], [-6.376, -3.679, -8.241], [-3.197, 1.842, -8.157], [-6.367, 1.83, -8.139], [-4.77, -0.908, -8.136], [-4.802, 4.599, -8.046], [-1.582, -0.897, -8.047], [-1.58, 4.583, -8.036], [-6.349, -5.491, -7.47], [-4.817, -2.754, -7.469], [-1.58, 2.723, -7.467], [-4.781, 2.749, -7.442], [-3.192, 0.014, -7.44], [-6.362, 0.003, -7.437], [-3.188, 5.526, -7.423], [-4.795, -2.756, -5.529], [-6.372, 0.003, -5.508], [-3.191, 0.003, -5.511], [-4.779, 2.757, -5.512], [0.013, 0.01, -5.53], [-1.591, 2.746, -5.528], [-3.188, 5.524, -5.496], [-6.375, -3.681, -4.855], [-1.592, 4.594, -4.863], [-4.782, -0.92, -4.856], [-6.375, 1.843, -4.856], [-1.586, -0.913, -4.863], [-3.186, 1.841, -4.854], [-4.789, 4.606, -4.863], [-6.377, -3.682, -2.917], [-1.594, 4.602, -2.917], [-4.783, -0.92, -2.917], [-6.377, 1.841, -2.917], [-1.594, -0.92, -2.917], [-3.188, 1.841, -2.917], [-4.783, 4.602, -2.917], [-4.783, -2.761, -2.277], [-6.377, 0.0, -2.277], [-3.188, 0.0, -2.277], [-4.783, 2.761, -2.277], [0.0, 0.0, -2.277], [-1.594, 2.761, -2.277], [-3.188, 5.522, -2.277], [-4.783, -2.761, -0.32], [-6.377, 0.0, -0.32], [-3.188, 0.0, -0.32], [-4.783, 2.761, -0.32], [0.0, 0.0, -0.32], [-1.594, 2.761, -0.32], [-3.188, 5.522, -0.32], [-6.377, -3.682, 0.32], [-1.594, 4.602, 0.32], [-4.783, -0.92, 0.32], [-6.377, 1.841, 0.32], [-1.594, -0.92, 0.32], [-3.188, 1.841, 0.32], [-4.783, 4.602, 0.32], [-6.377, -3.682, 2.277], [-1.594, 4.602, 2.277], [-4.783, -0.92, 2.277], [-6.377, 1.841, 2.277], [-1.594, -0.92, 2.277], [-3.188, 1.841, 2.277], [-4.783, 4.602, 2.277], [-4.783, -2.761, 2.917], [-6.377, 0.0, 2.917], [-3.188, 0.0, 2.917], [-4.783, 2.761, 2.917], [0.0, 0.0, 2.917], [-1.594, 2.761, 2.917], [-3.188, 5.522, 2.917], [-4.792, -2.765, 4.908], [-6.366, 0.018, 4.881], [-3.215, -0.002, 4.885], [-4.773, 2.748, 4.905], [0.007, 0.012, 4.889], [-1.594, 2.743, 4.893], [-3.189, 5.521, 4.875], [-6.383, -3.683, 5.538], [-1.574, 4.598, 5.436], [-4.801, -0.922, 5.527], [-6.382, 1.852, 5.522], [-1.605, -0.903, 5.437], [-3.179, 1.822, 5.53], [-4.781, 4.594, 5.469], [-3.101, 5.581, 7.922], [-1.622, -0.887, 7.376], [-1.556, 4.608, 7.372], [-4.841, -0.945, 7.522], [-4.749, 2.739, 8.08], [-6.396, 1.88, 7.52], [-4.757, -2.789, 8.089], [-3.163, 1.786, 7.54], [-4.762, 4.583, 7.471], [-3.202, -0.105, 8.16], [-6.448, 0.024, 8.151], [-6.403, -3.679, 7.583], [-1.671, 8.243, 8.139], [-1.64, 2.845, 8.143], [-4.012, 4.886, 10.197], [-6.714, 0.387, 10.077], [-3.475, -0.537, 10.089], [-0.598, -0.048, 10.051], [-1.481, 3.225, 10.082], [-4.316, 2.87, 10.111], [-4.447, -3.244, 10.115], [-6.422, -3.697, 10.484], [-4.835, 0.92, 10.511], [-7.567, 1.725, 11.556], [-2.203, -0.058, 11.632], [-7.025, -1.024, 11.623], [-2.744, 2.685, 11.708], [-4.363, -1.827, 11.747], [-5.569, 3.54, 11.864], [-3.295, 5.463, 12.961], [-4.872, 0.865, 13.166], [-6.475, -3.722, 13.174], [-7.284, 0.398, 13.885], [-4.077, -3.261, 13.971], [-2.488, 1.319, 13.95], [-0.886, -0.53, 13.89], [-5.691, -1.429, 13.96], [-4.085, 3.179, 13.959], [-6.482, 2.701, 14.782], [-3.262, -0.989, 14.773], [-1.713, 3.647, 14.772], [-2.261, 6.354, 16.133], [-5.454, -2.853, 16.179], [-3.861, 1.754, 16.176], [-1.136, 0.888, 16.162], [-5.92, -0.031, 16.165], [-4.317, 4.576, 16.185], [-3.296, -0.977, 17.568], [-1.699, 3.621, 17.573], [-6.478, 2.704, 17.577], [-0.9, -0.522, 18.385], [-5.689, -1.438, 18.396], [-4.09, 3.164, 18.405], [-2.496, 1.324, 18.396], [-7.282, 0.402, 18.39], [-4.089, -3.281, 18.402], [-6.482, -3.742, 19.214], [-4.888, 0.859, 19.215], [-3.292, 5.469, 19.209], [-2.261, -0.088, 20.621], [-7.056, -1.01, 20.632], [-5.454, 3.587, 20.641], [-2.735, 2.729, 20.644], [-7.513, 1.806, 20.638], [-4.33, -1.875, 20.63]]}, "structure_relaxed_in_r2scan": {"lattice_angstrom": [[-1.594, 8.284, 0.0], [-6.377, -5.523, 0.0], [-1.677, 1.834, 38.044]], "species": ["Ta", "Ta", "Ta", "Si", "Si", "Si", "Si", "Si", "Si", "Ta", "Ta", "Ta", "Ta", "Ta", "Ta", "Ta", "Ta", "Ta", "Si", "N", "N", "N", "N", "N", "N", "N", "Ga", "Ga", "Ga", "Ga", "Ga", "Ga", "Ga", "N", "N", "N", "N", "N", "N", "N", "Ga", "Ga", "Ga", "Ga", "Ga", "Ga", "Ga", "N", "N", "N", "N", "N", "N", "N", "Ga", "Ga", "Ga", "Ga", "Ga", "Ga", "Ga", "N", "N", "N", "N", "N", "N", "N", "Ga", "Ga", "Ga", "Ga", "Ga", "Ga", "Ga", "N", "N", "N", "N", "N", "N", "N", "Ga", "Ga", "Ga", "Ga", "Ga", "Ga", "Ga", "N", "N", "N", "N", "N", "N", "N", "Ga", "Ga", "Ga", "Ga", "Ga", "Ga", "Ga", "N", "N", "N", "N", "N", "N", "N", "Ga", "Ga", "Ga", "Ga", "Ga", "Ga", "Ga", "Ga", "N", "N", "N", "Ga", "N", "Ga", "N", "N", "Ga", "Ga", "N", "Ga", "Ga", "Ta", "N", "N", "N", "N", "N", "N", "Ta", "Ta", "Ta", "Ta", "Ta", "Ta", "Ta", "Ta", "Ta", "Ta", "Ta", "Si", "Si", "Si", "Si", "Si", "Si", "Ta", "Ta", "Ta", "Ta", "Ta", "Ta", "Ta", "Ta", "Ta", "Ta", "Ta", "Ta", "Si", "Si", "Si", "Si", "Si", "Si", "Ta", "Ta", "Ta", "Ta", "Ta", "Ta", "Ta", "Ta", "Ta"], "cartesian_positions_angstrom": [[-6.404, 2.702, -15.963], [-1.569, 3.62, -15.942], [-3.256, -0.986, -15.93], [-3.99, 3.128, -15.129], [-4.023, -3.329, -15.101], [-0.851, -0.498, -15.134], [-2.419, 1.321, -15.098], [-7.18, 0.443, -15.099], [-5.6, -1.43, -15.038], [-3.206, 5.43, -14.494], [-6.41, -3.75, -14.196], [-4.814, 0.897, -14.172], [-2.305, 2.806, -12.888], [-2.483, -0.086, -12.856], [-7.692, 2.052, -12.827], [-4.376, -2.244, -12.774], [-5.099, 3.383, -12.795], [-6.769, -0.585, -12.738], [-3.194, 5.694, -12.107], [-1.66, 2.788, -10.814], [-4.744, -2.709, -10.752], [-7.936, 2.707, -10.764], [-3.107, 0.012, -10.747], [-4.813, 2.835, -10.756], [-6.412, -0.056, -10.712], [-3.192, 5.518, -10.375], [-6.388, -3.681, -10.257], [-3.228, 1.847, -10.116], [-6.352, 1.812, -10.088], [-4.738, -0.864, -10.094], [-4.842, 4.609, -9.947], [-1.552, -0.85, -9.954], [-1.577, 4.542, -9.947], [-6.381, -3.677, -8.207], [-3.199, 1.849, -8.139], [-6.366, 1.834, -8.126], [-4.771, -0.905, -8.13], [-4.806, 4.602, -8.029], [-1.582, -0.897, -8.029], [-1.582, 4.585, -8.03], [-6.35, -5.493, -7.474], [-4.819, -2.749, -7.476], [-1.586, 2.728, -7.471], [-4.782, 2.752, -7.448], [-3.192, 0.017, -7.452], [-6.362, 0.003, -7.453], [-3.188, 5.527, -7.436], [-4.795, -2.753, -5.519], [-6.372, 0.004, -5.505], [-3.191, 0.005, -5.505], [-4.78, 2.758, -5.503], [0.013, 0.01, -5.517], [-1.593, 2.748, -5.516], [-3.188, 5.524, -5.492], [-6.376, -3.68, -4.863], [-1.592, 4.596, -4.873], [-4.783, -0.918, -4.865], [-6.375, 1.842, -4.864], [-1.588, -0.913, -4.874], [-3.188, 1.841, -4.862], [-4.79, 4.606, -4.873], [-6.377, -3.682, -2.917], [-1.594, 4.602, -2.917], [-4.783, -0.92, -2.917], [-6.377, 1.841, -2.917], [-1.594, -0.92, -2.917], [-3.188, 1.841, -2.917], [-4.783, 4.602, -2.917], [-4.783, -2.761, -2.277], [-6.377, 0.0, -2.277], [-3.188, 0.0, -2.277], [-4.783, 2.761, -2.277], [0.0, 0.0, -2.277], [-1.594, 2.761, -2.277], [-3.188, 5.522, -2.277], [-4.783, -2.761, -0.32], [-6.377, 0.0, -0.32], [-3.188, 0.0, -0.32], [-4.783, 2.761, -0.32], [0.0, 0.0, -0.32], [-1.594, 2.761, -0.32], [-3.188, 5.522, -0.32], [-6.377, -3.682, 0.32], [-1.594, 4.602, 0.32], [-4.783, -0.92, 0.32], [-6.377, 1.841, 0.32], [-1.594, -0.92, 0.32], [-3.188, 1.841, 0.32], [-4.783, 4.602, 0.32], [-6.377, -3.682, 2.277], [-1.594, 4.602, 2.277], [-4.783, -0.92, 2.277], [-6.377, 1.841, 2.277], [-1.594, -0.92, 2.277], [-3.188, 1.841, 2.277], [-4.783, 4.602, 2.277], [-4.783, -2.761, 2.917], [-6.377, 0.0, 2.917], [-3.188, 0.0, 2.917], [-4.783, 2.761, 2.917], [0.0, 0.0, 2.917], [-1.594, 2.761, 2.917], [-3.188, 5.522, 2.917], [-4.794, -2.763, 4.885], [-6.367, 0.024, 4.864], [-3.215, -0.0, 4.868], [-4.771, 2.749, 4.883], [0.005, 0.012, 4.871], [-1.595, 2.746, 4.875], [-3.189, 5.52, 4.852], [-6.386, -3.683, 5.548], [-1.576, 4.603, 5.451], [-4.804, -0.922, 5.532], [-6.379, 1.859, 5.534], [-1.608, -0.908, 5.449], [-3.18, 1.824, 5.546], [-4.781, 4.593, 5.487], [-3.088, 5.572, 7.991], [-1.629, -0.9, 7.361], [-1.544, 4.618, 7.365], [-4.843, -0.944, 7.503], [-4.741, 2.752, 8.128], [-6.398, 1.892, 7.51], [-4.757, -2.794, 8.086], [-3.158, 1.795, 7.532], [-4.773, 4.578, 7.438], [-3.203, -0.108, 8.162], [-6.436, 0.042, 8.157], [-6.408, -3.68, 7.552], [-1.688, 8.238, 8.135], [-1.633, 2.858, 8.15], [-4.059, 5.023, 10.256], [-6.681, 0.383, 10.092], [-3.438, -0.582, 10.083], [-0.575, -0.062, 10.047], [-1.443, 3.204, 10.087], [-4.31, 2.921, 10.139], [-4.496, -3.251, 10.117], [-6.44, -3.716, 10.527], [-4.791, 0.905, 10.54], [-7.55, 1.733, 11.601], [-2.183, -0.052, 11.659], [-6.986, -1.022, 11.637], [-2.745, 2.688, 11.726], [-4.38, -1.857, 11.794], [-5.541, 3.533, 11.877], [-3.291, 5.445, 13.025], [-4.884, 0.844, 13.203], [-6.484, -3.741, 13.218], [-7.293, 0.385, 13.925], [-4.077, -3.286, 14.006], [-2.499, 1.307, 13.97], [-0.889, -0.549, 13.937], [-5.695, -1.452, 14.007], [-4.091, 3.164, 14.003], [-6.48, 2.686, 14.809], [-3.268, -1.007, 14.774], [-1.72, 3.621, 14.783], [-2.227, 6.371, 16.2], [-5.417, -2.851, 16.243], [-3.822, 1.762, 16.239], [-1.178, 0.868, 16.206], [-5.949, -0.052, 16.208], [-4.346, 4.562, 16.226], [-3.294, -0.973, 17.648], [-1.691, 3.615, 17.649], [-6.476, 2.7, 17.654], [-0.9, -0.525, 18.444], [-5.678, -1.438, 18.457], [-4.083, 3.163, 18.451], [-2.491, 1.321, 18.468], [-7.276, 0.398, 18.455], [-4.081, -3.28, 18.473], [-6.478, -3.744, 19.254], [-4.879, 0.86, 19.266], [-3.288, 5.462, 19.266], [-2.236, -0.075, 20.695], [-7.006, -0.98, 20.7], [-5.42, 3.588, 20.69], [-2.762, 2.725, 20.696], [-7.547, 1.774, 20.696], [-4.342, -1.89, 20.718]]}}], "notes_on_the_results": {"notes": ["in cell 1 the two interfaces together hold much more N than the semiconductor's formula gives, as the search could add and remove atoms; a real contact with less N to draw on could have another barrier", "the search could add or remove atoms at the chemical potentials given, as if from a reservoir, and the interface energy includes what that gained; had the two crystals been their only source, with pure elements left over, the same cells would give 2.53 J/m², or less if those elements reacted in turn"]}, "run_times": ["structure search with the learned potential PET-MAD (182 atoms): 1,042 s on 16 vCPUs (AMD EPYC).", "r²SCAN relaxation in our DFT code (182 atoms): 577 s on 16 vCPUs (AMD EPYC).", "r²SCAN single point in our DFT code (182 atoms): 2,021 s on 16 vCPUs (Intel Xeon)."]}